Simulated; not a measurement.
{"formula": "Hf2Ti5In5", "space_group": "C2/m", "property": "magnetic ground state among collinear orders", "method": {"name": "r²SCAN", "program": "dft", "known_error": "On metals with no moment on V to Ni or in an f shell in our tests, it told rightly whether a magnet has a net moment or is an antiferromagnet in 4 of 7, gave moments to 7 of 18 that have no magnetic order, and made weak magnets' moments several times too large. Its competing phases and elements may have used any of our builds. Put on one zero, their energies agreed within 0.13 meV per atom in nine of ten, but about one magnetic run in fifty ended in another state."}, "notes": ["The moments are spins alone, and a site's is that within a sphere whose radius is about 0.4 of its atom's shortest bond.", "A label such as Ti1 counts that element's sites, in the structure's order.", "The values with spin–orbit coupling rest on a further run, with no atom moved and the spins started along c. All the others leave it out.", "r²SCAN can give a metal moments that are too large, or that the real one lacks, and can choose the wrong order."], "caution": "Some of these results are doubtful; see the notes after them.", "values": {"magnetic_order": "antiferromagnetic", "kind_of_order_is_decided_in_this_method": true, "net_moment_μB_per_formula_unit": 0.0, "site_moments_μB": {"Hf": [0.1, -0.1], "Ti1": [0.96, -0.96], "Ti2": [0.58, -0.58], "Ti3": [0.38, -0.38]}, "with_spin_orbit": {"sizes_of_spin_moments_μB": {"Ti": {"from": 0.37, "to": 0.97}}}, "without_it_on_the_same_k_points": {"sizes_of_spin_moments_μB": {"Ti": {"from": 0.37, "to": 0.97}}}, "list_of_orders": [{"order": "the ground state's order (spins opposed in none of the Ti2–Ti3 pairs at 2.91 Å, all of the Ti2–Ti2 pairs at 2.95 Å, none of the Ti1–Ti3 pairs at 3.23 Å, all of the Ti1–Ti2 pairs at 4.47 Å and all of the Ti2–Ti2 pairs at 4.64 Å)", "energy_meV_per_magnetic_atom": -9.7}, {"order": "spins opposed in half of the Ti2–Ti3 pairs at 2.91 Å, half of the Ti2–Ti2 pairs at 2.95 Å, all of the Ti1–Ti3 pairs at 3.23 Å, none of the Ti1–Ti2 pairs at 4.47 Å and none of the Ti2–Ti2 pairs at 4.64 Å (0.3 to 1.1 μB on Ti)", "energy_meV_per_magnetic_atom": -1.2}, {"order": "parallel spins (0.2 to 1.0 μB on only 4/5 of the Ti)", "energy_meV_per_magnetic_atom": 0.0}, {"order": "parallel spins (0.2 to 0.9 μB on Ti)", "energy_meV_per_magnetic_atom": 0}]}, "structure": {"cell": {"a": 13.798, "b": 3.877, "c": 9.854, "beta": 115.99}, "sites": [["Hf", "4i", 0.0837, 0, 0.7549], ["Ti", "2a", 0, 0, 0], ["Ti", "4i", 0.1702, 0, 0.5065], ["Ti", "4i", 0.2514, 0, 0.2523], ["In", "2d", 0, 0.5, 0.5], ["In", "4i", 0.331, 0, 0.9925], ["In", "4i", 0.4042, 0, 0.7384]], "relaxed_in": "r²SCAN", "starting_structure": "a calculated one from the Alexandria database"}, "ground_state": {"method": "r²SCAN", "program": "dft", "energy_above_hull_meV_per_atom": 43}, "notes_on_the_results": {"notes": ["By their coarse meshes of k-points, the list's energies can be several meV off.", "Spins are opposed in all of the Ti2–Ti2 pairs at 2.98 Å and in none of the Ti1–Ti1 pairs at 3.88 Å.", "This is the lowest state found from 13 collinear starts. The list's distances and energies, per magnetic atom, are from rougher runs with fewer k-points, on the structure relaxed from parallel spins. With the two compared states relaxed and with the full k-points, this state lies 11.3 meV per magnetic atom below parallel spins. The list leaves out further states, from +0.1 up. The atoms that count as magnetic here are 3/5 of the Ti."]}}